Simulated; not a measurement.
{"formula": "YNi4Pd", "space_group": "F-43m", "property": "Bader charges", "method": {"name": "r²SCAN, with Bader's analysis of the density", "program": "our DFT code", "known_error": "In our tests on over 100 crystals, our DFT code's and VASP's mean charges of an element differed by 0.01 e in the median, and by about 0.3 e at most, in perchlorates, where our DFT code's match a calculation with all the electrons."}, "notes": ["A Bader charge is not an oxidation state: in a salt it's usually smaller, and in an alloy it also counts how the atoms share the space.", "Our own script averages the atoms' charges, and gives any maximum of the density on a bond between two like atoms of a non-metal or metalloid to those atoms.", "Electrons between the atoms, as in an electride, count as an atom's unless the density has a maximum there.", "The remaining notes are on the crystal's structure and ground state.", "r²SCAN can give a metal moments that are too large, or that the real one lacks, and can choose the wrong order."], "values": {"mean_charges_e": {"Y": 1.68, "Ni": -0.28, "Pd": -0.56}, "mean_basin_volumes_Å3": {"Y": 13.0, "Ni": 12.6, "Pd": 17.9}}, "structure": {"cell": {"a": 6.88}, "sites": [["Y", "4a", 0, 0, 0], ["Ni", "16e", 0.6237, 0.6237, 0.6237], ["Pd", "4c", 0.25, 0.25, 0.25]], "relaxed_in": "r²SCAN", "starting_structure": "a calculated one from the Open Quantum Materials Database"}, "ground_state": {"method": "r²SCAN", "program": "our DFT code", "energy_above_hull_meV_per_atom": 84, "magnetic_order": "ferromagnetic"}, "run_times": {"this_property": ["Our DFT code, r²SCAN single point with Bader charges (6 atoms, 10×10×10 k-mesh, spin-polarised): 55 s on 4 vCPUs (Intel Xeon)."]}}